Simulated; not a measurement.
{"formula": "K2BiPuSe4", "space_group": "P2/m", "property": "Bader charges", "method": {"name": "r²SCAN+rVV10, with Bader's analysis of the density", "program": "our DFT code", "known_error": "In our tests on over 100 crystals, our DFT code's and VASP's mean charges of an element differed by 0.01 e in the median, and by about 0.3 e at most, in perchlorates, where our DFT code's match a calculation with all the electrons."}, "notes": ["Sites are numbered by element in the order of the structure's list, and are given only where an element's atoms differ by 0.05 e or more.", "A Bader charge is not an oxidation state: in a salt it's usually smaller, and in an alloy it also counts how the atoms share the space.", "Our own script averages the atoms' charges, and gives any maximum of the density on a bond between two like atoms of a non-metal or metalloid to those atoms.", "The values leave out spin–orbit coupling.", "The remaining notes are on the crystal's structure and ground state.", "A partly filled 5f shell has several states in r²SCAN, and a calculation can end in one that is up to 0.1 eV per atom above the lowest, with another gap and another ranking of the magnetic orders.", "r²SCAN puts the filled 5f levels of plutonium too high and the empty ones too low, so the real gap may be much wider than r²SCAN's.", "The ground state's two gaps alone don't show whether spin–orbit coupling has inverted the bands.", "With spin–orbit coupling a gap in r²SCAN+rVV10 is usually too narrow, unless the bands are inverted, so it needn't be nearer the real one than the gap without.", "r²SCAN+rVV10 can choose the wrong magnetic order, or give one to a crystal that really has none."], "caution": "The crystal's structure or ground state is in some doubt; see the notes after the results.", "structure": {"cell": {"a": 7.435, "b": 4.273, "c": 7.954, "beta": 108.15}, "sites": [["K", "1a", 0, 0, 0], ["K", "1e", 0.5, 0.5, 0], ["Bi", "1f", 0, 0.5, 0.5], ["Pu", "1g", 0.5, 0, 0.5], ["Se", "2m", 0.2394, 0, 0.7155], ["Se", "2n", 0.2647, 0.5, 0.2891]], "relaxed_in": "r²SCAN+rVV10", "starting_structure": "a calculated one from the Alexandria database"}, "values": {"mean_charges_e": {"K": 0.8, "Bi": 1.2, "Pu": 1.74, "Se": -1.13}, "charges_of_unlike_sites_e": {"Se1": -1.09, "Se2": -1.17}, "mean_basin_volumes_Å3": {"K": 21.5, "Bi": 23.9, "Pu": 21.9, "Se": 37.8}}, "ground_state": {"method": "r²SCAN+rVV10", "program": "our DFT code", "energy_above_hull_meV_per_atom": 0, "magnetic_order": "ferromagnetic", "kind_of_order_is_decided_in_this_method": false}, "notes_on_the_results": {"notes": ["The remaining notes are on the crystal's structure and ground state.", "The ground state's moments on plutonium are the spins alone, without the orbital moments that spin–orbit coupling brings. The real moments on plutonium, and their order, may be quite different, or they may vanish.", "The magnetic order is undecided, since the lowest states are too close to rank with confidence.", "The magnetic order is in doubt, since the runs that ranked the orders may have filled the orbitals differently."]}, "run_times": {"this_property": ["Our DFT code, r²SCAN+rVV10 single point with Bader charges (8 atoms, 160 k-points, spin-polarised): 77 s on 16 vCPUs (Intel Xeon)."]}}